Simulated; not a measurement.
{"subject": "Diffusion of Mg along the Σ9 (114)[1-10] symmetric tilt boundary of Ir (fcc)", "series": ["Solutes and the host's own atoms diffusing along the Σ9 (114)[1-10] symmetric tilt boundary of Ir (fcc), in which the moving element changes", "Diffusion of Mg along grain boundaries of Ir (fcc), in which the boundary changes", "Diffusion of Mg along the Σ9 (114)[1-10] symmetric tilt boundary of metals, in which the host changes"], "method": "Plane-wave PAW r²SCAN, at a cutoff of 570 eV, with no spin–orbit coupling, zero-point energy, tunnelling or entropy. The periodic cell has 200 sites and one defect, 10.9 Å from its images. Its size is fixed, as are the atoms at its second boundary, 11.6 Å away. The perfect crystal's cell has 108 sites, and meshes that are about as dense. A learned potential proposed the defect's forms and the hops between them, some of several atoms at once, within about 4.5 Å of the boundary. An optimiser of ours then relaxed on r²SCAN's forces the forms that might be lowest, and the forms and saddles of the lowest routes, aiming at 0.03 eV/Å, on 4 k-points and with a Gaussian smearing of 0.25 eV. Those runs had no spin. It passed by those of the host's hops that the potential, corrected by the case's DFT results, put about 0.3 eV or more under their route's top. For some lesser hop it found only a path that stays under the route's top, and no saddle. Hops in which atoms pass from site to site in a ring round the cell were left out. Each relaxed hop was traced from end to end, in steps that move no atom by more than about 1 Å, so a short one may have no points but its ends and its top. No frequencies were calculated. Each energy is a single point on 21 k-points, with a search for lower electronic states, extrapolated from a smearing of 0.15 eV. There the program solves a few k-points and interpolates to the rest, and the search's trials take a coarser mesh. The other methods are such single points on r²SCAN's deciding structures, on 21 k-points, scaled to their own volume of Ir: PBEsol (330 eV, lengths × 0.9959) and RPBE (330 eV, lengths × 1.011). Lengths, charges and moments are r²SCAN's. A route is a chain of hops that carries Mg on without end, at least partly along the named direction, and its migration barrier is its highest point over that defect's lowest form. A guest and its vacancy or extra atom travel together, within about half the cell's width, so routes on which they part are left out. Each activation energy counts from the lowest state in its own cell, so where the boundary binds the mover it can have a higher one than the crystal and still carry more. An activation energy adds the cost of forming that defect from the lowest state of Mg in the same cell, with the host's atoms taken from or given to the perfect crystal.", "known_errors": "In random cases without a gap, a second search, twice as hard and on another potential, changed the easiest direction's value by 0.03 eV on average (2% of the mean value), and by over 0.1 eV in 4 of 32, and the other direction's by 0.02 eV on average (1% of the mean value), and by over 0.1 eV in 3 of 32. In tests, mostly of metals' grain boundaries, a new search in a cell of about twice the area changed the easiest direction's value by 0.15 eV on average (8% of the mean value), and by over 0.1 eV in 7 of 12, and the other direction's by 0.13 eV on average (6% of the mean value), and by over 0.1 eV in 3 of 11. One ordered boundary or interface at 0 K isn't a real one, which is more disordered and has many routes.", "lab_check": "This sort missed its lab check, of activation energies in metals. Differences between guests in one metal were off by 0.41 eV, or 148% of their measured size. Differences between metals' self-diffusion were off by 0.50 eV, or 54% of their measured size. Most guests' measurements are of the triple product, which includes segregation, and were compared with the route's top over the guest in the perfect crystal. The median of three of our higher-energy boundaries stood for a polycrystal. Each was taken in its easiest direction, though a real polycrystal needs the harder ones too.", "clean_boundary": {"method": "r²SCAN", "crystal": "fcc", "sigma": 9, "disorientation_deg": 38.94, "energy_J_m2": 1.63, "excess_volume_A": 0.31, "work_of_separation_J_m2": 4.76, "roomiest_hole_radius_A": 2.07, "roomiest_hole_radius_in_the_bulk_A": 1.92, "repeat_in_coincidence_cells": 1, "found_by": "A search of 18,417 trials on interatomic potentials, ranked by the learned PET-MAD, varied the grains' slide, the boundary's number of atoms and its repeat, at the crystal's composition. r²SCAN relaxed the lowest candidates, and this is the lowest of those that ended soundly, or the simplest that ties with it. Another form lies within 3% of its energy."}, "doubts": ["Some of these results are doubtful; see the notes after them."], "in_the_perfect_crystal": [{"defect": "Mg on a site", "searched": {"PET-MAD": {"starts": 5, "forms": 1}, "r²SCAN": {"forms": 1}}, "forms": [{"form": "A", "Mg": {"neighbours_A": {"Ir": [2.73, 2.73, 2.73, 2.73, 2.73, 2.73, 2.73, 2.73, 2.73, 2.73, 2.73, 2.73]}, "next_atom_beyond_those_A": 3.82, "Voronoi_volume_A3": 14.4, "from_the_nearest_Ir_site_A": 0.0, "Bader_charge_e": 1.64}, "over_the_lowest_form_eV": {"r²SCAN": 0.0}}], "lowest_form_over_the_lowest_state_of_Mg_here_eV": {"r²SCAN": 0.0, "PBEsol": 0.0, "RPBE": 0.0}}, {"defect": "Mg in place of Ir, with one Ir vacancy", "searched": {"PET-MAD": {"starts": 20, "forms": 5, "paths": 14}, "r²SCAN": {"forms": 4, "paths": 2, "further_tops_looked_at": 1}}, "forms": [{"form": "A", "Mg": {"neighbours_A": {"Ir": [2.72, 2.72, 2.72, 2.72, 2.73, 2.73, 2.75, 2.75, 2.75, 2.75, 2.75, 2.79]}, "next_atom_beyond_those_A": 3.79, "Voronoi_volume_A3": 14.5, "from_the_nearest_Ir_site_A": 0.04, "Bader_charge_e": 1.65}, "emptiest_Ir_site_before_it_was_emptied": {"neighbours_A": {"Ir": [2.72, 2.72, 2.72, 2.72, 2.72, 2.72, 2.72, 2.72, 2.72, 2.72, 2.72, 2.72]}, "next_atom_beyond_those_A": 3.84, "Voronoi_volume_A3": 14.2}, "nearest_atom_to_that_site_now_A": 2.64, "Mg_to_that_A": 5.39, "over_the_lowest_form_eV": {"r²SCAN": 0.0}}, {"form": "B", "Mg": {"neighbours_A": {"Ir": [2.73, 2.73, 2.73, 2.73, 2.73, 2.73, 2.73, 2.73, 2.73, 2.73, 2.73, 2.73]}, "next_atom_beyond_those_A": 3.82, "Voronoi_volume_A3": 14.4, "from_the_nearest_Ir_site_A": 0.01, "Bader_charge_e": 1.64}, "emptiest_Ir_site_before_it_was_emptied": {"neighbours_A": {"Ir": [2.72, 2.72, 2.72, 2.72, 2.72, 2.72, 2.72, 2.72, 2.72, 2.72, 2.72, 2.72]}, "next_atom_beyond_those_A": 3.84, "Voronoi_volume_A3": 14.2}, "nearest_atom_to_that_site_now_A": 2.67, "Mg_to_that_A": 7.19, "over_the_lowest_form_eV": {"r²SCAN": 0.03}}, {"form": "C", "Mg": {"neighbours_A": {"Ir": [2.72, 2.72, 2.73, 2.73, 2.73, 2.73, 2.73, 2.73, 2.73, 2.73, 2.75, 2.75]}, "next_atom_beyond_those_A": 3.82, "Voronoi_volume_A3": 14.4, "from_the_nearest_Ir_site_A": 0.01, "Bader_charge_e": 1.64}, "emptiest_Ir_site_before_it_was_emptied": {"neighbours_A": {"Ir": [2.72, 2.72, 2.72, 2.72, 2.72, 2.72, 2.72, 2.72, 2.72, 2.72, 2.72, 2.72]}, "next_atom_beyond_those_A": 3.84, "Voronoi_volume_A3": 14.2}, "nearest_atom_to_that_site_now_A": 2.67, "Mg_to_that_A": 4.7, "over_the_lowest_form_eV": {"r²SCAN": 0.13}}, {"form": "D", "Mg": {"neighbours_A": {"Ir": [2.68, 2.68, 2.68, 2.68, 2.72, 2.72, 2.8, 2.8, 2.8, 2.8, 2.87]}, "next_atom_beyond_those_A": 3.67, "Voronoi_volume_A3": 16.0, "from_the_nearest_Ir_site_A": 0.16, "Bader_charge_e": 1.64}, "emptiest_Ir_site_before_it_was_emptied": {"neighbours_A": {"Ir": [2.72, 2.72, 2.72, 2.72, 2.72, 2.72, 2.72, 2.72, 2.72, 2.72, 2.72, 2.72]}, "next_atom_beyond_those_A": 3.84, "Voronoi_volume_A3": 14.2}, "nearest_atom_to_that_site_now_A": 2.56, "Mg_to_that_A": 2.56, "over_the_lowest_form_eV": {"r²SCAN": 0.13}}], "lowest_form_over_the_lowest_state_of_Mg_here_eV": {"r²SCAN": 1.59, "PBEsol": 1.84, "RPBE": 1.51}, "main_hops": [{"hop": 1, "between_forms": ["D", "D"], "atoms_that_move_A": [["Mg", 2.4]], "Mg_at_the_top": {"neighbours_A": {"Ir": [2.48, 2.48, 2.48, 2.48]}, "next_atom_beyond_those_A": 2.98, "Voronoi_volume_A3": 17.9, "Bader_charge_e": 1.63}, "top_over_its_two_ends_eV": {"r²SCAN": [0.8, 0.8]}, "top_over_the_lowest_form_eV": {"r²SCAN": 0.93}}, {"hop": 2, "between_forms": ["D", "C"], "atoms_that_move_A": [["Ir", 2.63]], "Ir_at_the_top": {"neighbours_A": {"Ir": [2.47, 2.48, 2.49, 2.51, 2.85, 2.92, 2.94, 2.97]}, "next_atom_beyond_those_A": 3.45, "Voronoi_volume_A3": 17.7, "Bader_charge_e": 0.06}, "top_over_its_two_ends_eV": {"r²SCAN": [2.53, 2.53]}, "top_over_the_lowest_form_eV": {"r²SCAN": 2.66}}], "lowest_route_in_any_direction": {"hops_in_a_repeat": 7, "repeat_A": 2.72, "highest_hop": 2, "migration_barrier_eV": {"r²SCAN": 2.66, "PBEsol": 2.75, "RPBE": 2.46}}}, {"defect": "Mg as an interstitial, or on a site beside an interstitial Ir atom", "not_calculated": "The learned potential put this defect's forms, and any routes that it found, over 1 eV above another's."}], "structures": {"of": "Mg in place of Ir, with one Ir vacancy, at the boundary, relaxed in r²SCAN", "cell_A": [[10.8752, 0.0, 0.0], [5.4376, 11.5349, 0.0], [0.0, 0.0, 23.2829]], "boundary_at_z_A": 11.64, "symbols": "Ir Ir Ir Ir Ir Ir Ir Ir Ir Ir Ir Ir Ir Ir Ir Ir Ir Ir Ir Ir Ir Ir Ir Ir Ir Ir Ir Ir Ir Ir Ir Ir Ir Ir Ir Ir Ir Ir Ir Ir Ir Ir Ir Ir Ir Ir Ir Ir Ir Ir Ir Ir Ir Ir Ir Ir Ir Ir Ir Ir Ir Ir Ir Ir Ir Ir Ir Ir Ir Ir Ir Ir Ir Ir Ir Ir Ir Ir Ir Ir Ir Ir Ir Ir Ir Ir Ir Ir Ir Ir Ir Ir Ir Ir Ir Ir Ir Ir Ir Ir Ir Ir Ir Ir Ir Ir Ir Ir Ir Ir Ir Ir Ir Ir Ir Ir Ir Ir Ir Ir Ir Ir Ir Ir Ir Ir Ir Ir Ir Ir Ir Ir Ir Ir Ir Ir Ir Ir Ir Ir Ir Ir Ir Ir Ir Ir Ir Ir Ir Ir Ir Ir Ir Ir Ir Ir Ir Ir Ir Ir Ir Ir Ir Ir Ir Ir Ir Ir Ir Ir Ir Ir Ir Ir Ir Ir Ir Ir Ir Ir Ir Ir Ir Ir Ir Ir Ir Ir Ir Ir Ir Ir Ir Ir Ir Ir Ir Ir Mg", "lowest_form_A": [[2.04, 9.46, 0.51], [0.68, 4.57, 0.57], [0.68, 0.23, 0.78], [0.68, 7.23, 1.7], [2.04, 2.5, 1.78], [2.04, 4.4, 21.48], [0.68, 8.8, 21.66], [2.04, 1.82, 22.41], [2.04, 6.69, 22.83], [4.76, 9.46, 0.51], [3.4, 4.57, 0.57], [3.4, 0.23, 0.78], [3.4, 7.23, 1.7], [4.76, 2.5, 1.78], [4.76, 4.4, 21.48], [3.4, 8.8, 21.66], [4.76, 1.82, 22.41], [4.76, 6.69, 22.83], [7.48, 9.46, 0.51], [6.12, 4.57, 0.57], [6.12, 0.23, 0.78], [6.12, 7.23, 1.7], [7.48, 2.5, 1.78], [7.48, 4.4, 21.48], [6.12, 8.8, 21.66], [7.48, 1.82, 22.41], [7.48, 6.69, 22.83], [10.2, 9.46, 0.51], [8.84, 4.57, 0.57], [8.84, 0.23, 0.78], [8.84, 7.23, 1.7], [10.2, 2.5, 1.78], [10.2, 4.4, 21.48], [8.84, 8.8, 21.66], [10.2, 1.82, 22.41], [10.2, 6.69, 22.83], [0.68, 9.7, 2.73], [2.04, 5.19, 2.89], [0.68, 0.72, 3.39], [2.04, 7.77, 3.96], [0.68, 3.28, 4.18], [2.04, 10.38, 4.89], [0.68, 5.85, 5.21], [2.04, 1.36, 5.64], [0.68, 8.45, 6.21], [2.04, 3.9, 6.49], [0.67, 10.99, 7.13], [2.04, 6.52, 7.5], [0.68, 2.01, 7.89], [2.04, 9.06, 8.51], [0.71, 4.57, 8.66], [0.68, 7.15, 9.84], [0.68, 9.72, 10.77], [0.69, 4.84, 11.16], [0.7, 2.14, 12.09], [2.04, 6.94, 12.21], [2.04, 11.32, 12.4], [2.04, 4.26, 13.3], [0.68, 9.04, 13.42], [2.04, 1.81, 14.33], [0.68, 6.33, 14.52], [2.04, 10.81, 15.02], [0.68, 3.75, 15.58], [2.04, 8.26, 15.81], [0.68, 1.15, 16.52], [2.04, 5.68, 16.84], [0.68, 10.16, 17.26], [2.04, 3.09, 17.84], [0.68, 7.63, 18.1], [2.04, 0.56, 18.78], [0.68, 5.01, 19.13], [2.04, 9.57, 19.54], [0.68, 2.49, 20.16], [2.04, 6.95, 20.28], [0.68, 11.44, 21.07], [3.4, 9.7, 2.73], [4.76, 5.2, 2.88], [3.4, 0.72, 3.39], [4.76, 7.77, 3.96], [3.4, 3.28, 4.18], [4.76, 10.38, 4.89], [3.4, 5.85, 5.21], [4.76, 1.37, 5.63], [3.4, 8.45, 6.21], [4.75, 3.91, 6.46], [3.41, 10.99, 7.13], [4.75, 6.52, 7.51], [3.39, 2.01, 7.89], [4.77, 9.07, 8.52], [3.37, 4.57, 8.66], [4.75, 0.1, 9.42], [3.4, 7.15, 9.84], [4.76, 2.74, 9.99], [3.4, 9.72, 10.77], [3.39, 4.84, 11.16], [3.38, 2.14, 12.09], [4.75, 6.92, 12.22], [4.77, 11.31, 12.4], [4.76, 4.3, 13.32], [3.4, 9.04, 13.42], [4.74, 1.82, 14.32], [3.4, 6.33, 14.52], [4.76, 10.81, 15.02], [3.4, 3.75, 15.58], [4.76, 8.25, 15.82], [3.4, 1.15, 16.52], [4.76, 5.68, 16.84], [3.4, 10.16, 17.26], [4.76, 3.09, 17.84], [3.4, 7.63, 18.09], [4.76, 0.56, 18.77], [3.4, 5.01, 19.13], [4.76, 9.57, 19.54], [3.4, 2.49, 20.16], [4.76, 6.95, 20.27], [3.4, 11.44, 21.07], [6.12, 9.7, 2.72], [7.48, 5.2, 2.89], [6.12, 0.73, 3.39], [7.48, 7.78, 3.97], [6.12, 3.28, 4.18], [7.48, 10.38, 4.9], [6.11, 5.85, 5.21], [7.48, 1.38, 5.61], [6.11, 8.44, 6.22], [7.48, 3.91, 6.46], [6.14, 11.0, 7.16], [7.48, 6.55, 7.51], [6.11, 1.97, 7.89], [7.48, 9.09, 8.53], [6.12, 4.58, 8.63], [7.48, 0.11, 9.44], [6.12, 7.16, 9.85], [7.48, 2.73, 10.01], [6.13, 9.73, 10.76], [6.12, 4.85, 11.17], [6.1, 2.09, 12.14], [7.48, 6.96, 12.21], [7.48, 11.28, 12.49], [7.48, 4.29, 13.33], [6.11, 9.02, 13.41], [7.48, 1.83, 14.34], [6.12, 6.33, 14.52], [7.48, 10.81, 15.07], [6.11, 3.75, 15.59], [7.48, 8.25, 15.82], [6.11, 1.16, 16.5], [7.48, 5.68, 16.84], [6.11, 10.15, 17.26], [7.48, 3.08, 17.84], [6.12, 7.62, 18.1], [7.48, 0.56, 18.77], [6.12, 5.01, 19.13], [7.48, 9.57, 19.54], [6.12, 2.49, 20.16], [7.48, 6.95, 20.27], [6.12, 11.44, 21.08], [8.84, 9.7, 2.72], [10.2, 5.19, 2.88], [8.84, 0.73, 3.39], [10.19, 7.77, 3.96], [8.83, 3.28, 4.18], [10.2, 10.38, 4.89], [8.84, 5.85, 5.21], [10.2, 1.37, 5.63], [8.85, 8.44, 6.22], [10.2, 3.91, 6.46], [8.82, 11.0, 7.16], [10.2, 6.52, 7.51], [8.84, 1.97, 7.89], [10.18, 9.07, 8.52], [8.84, 4.58, 8.63], [10.2, 0.1, 9.42], [8.84, 7.16, 9.85], [10.19, 2.74, 10.0], [8.83, 9.74, 10.76], [8.84, 4.85, 11.17], [8.85, 2.09, 12.14], [10.21, 6.92, 12.22], [10.19, 11.31, 12.4], [10.2, 4.3, 13.32], [8.84, 9.02, 13.41], [10.21, 1.82, 14.32], [8.84, 6.33, 14.52], [10.2, 10.81, 15.02], [8.84, 3.75, 15.59], [10.2, 8.26, 15.82], [8.84, 1.16, 16.51], [10.2, 5.68, 16.84], [8.84, 10.15, 17.26], [10.2, 3.09, 17.84], [8.84, 7.63, 18.09], [10.19, 0.56, 18.77], [8.84, 5.01, 19.13], [10.2, 9.57, 19.54], [8.84, 2.49, 20.16], [10.2, 6.95, 20.28], [8.84, 11.44, 21.08], [2.04, 0.68, 9.9]], "top_of_the_easiest_route_A": [[2.04, 9.46, 0.51], [0.68, 4.57, 0.57], [0.68, 0.23, 0.78], [0.68, 7.23, 1.7], [2.04, 2.5, 1.78], [2.04, 4.4, 21.48], [0.68, 8.8, 21.66], [2.04, 1.82, 22.41], [2.04, 6.69, 22.83], [4.76, 9.46, 0.51], [3.4, 4.57, 0.57], [3.4, 0.23, 0.78], [3.4, 7.23, 1.7], [4.76, 2.5, 1.78], [4.76, 4.4, 21.48], [3.4, 8.8, 21.66], [4.76, 1.82, 22.41], [4.76, 6.69, 22.83], [7.48, 9.46, 0.51], [6.12, 4.57, 0.57], [6.12, 0.23, 0.78], [6.12, 7.23, 1.7], [7.48, 2.5, 1.78], [7.48, 4.4, 21.48], [6.12, 8.8, 21.66], [7.48, 1.82, 22.41], [7.48, 6.69, 22.83], [10.2, 9.46, 0.51], [8.84, 4.57, 0.57], [8.84, 0.23, 0.78], [8.84, 7.23, 1.7], [10.2, 2.5, 1.78], [10.2, 4.4, 21.48], [8.84, 8.8, 21.66], [10.2, 1.82, 22.41], [10.2, 6.69, 22.83], [0.67, 9.69, 2.73], [2.04, 5.18, 2.88], [0.68, 0.71, 3.4], [2.04, 7.76, 3.97], [0.68, 3.26, 4.19], [2.03, 10.37, 4.89], [0.68, 5.83, 5.2], [2.03, 1.35, 5.68], [0.68, 8.44, 6.23], [2.03, 3.88, 6.47], [0.67, 10.97, 7.17], [2.04, 6.5, 7.48], [0.66, 1.95, 7.93], [2.05, 9.04, 8.53], [0.66, 4.56, 8.64], [0.69, 7.09, 9.78], [2.06, 2.82, 10.02], [0.7, 9.57, 10.8], [0.68, 4.88, 11.19], [0.76, 2.35, 12.16], [2.03, 7.0, 12.18], [2.0, 11.25, 12.44], [2.06, 4.38, 13.35], [0.68, 9.01, 13.5], [2.05, 1.86, 14.34], [0.68, 6.37, 14.53], [2.05, 10.83, 15.01], [0.68, 3.77, 15.58], [2.04, 8.27, 15.83], [0.67, 1.19, 16.48], [2.04, 5.7, 16.84], [0.69, 10.18, 17.26], [2.04, 3.1, 17.84], [0.68, 7.64, 18.11], [2.03, 0.58, 18.75], [0.68, 5.02, 19.12], [2.05, 9.58, 19.53], [0.68, 2.49, 20.15], [2.04, 6.95, 20.28], [0.68, 11.44, 21.06], [3.4, 9.69, 2.73], [4.76, 5.18, 2.88], [3.4, 0.71, 3.4], [4.76, 7.75, 3.96], [3.4, 3.26, 4.2], [4.75, 10.37, 4.89], [3.4, 5.83, 5.2], [4.76, 1.36, 5.65], [3.4, 8.43, 6.21], [4.76, 3.88, 6.47], [3.4, 10.96, 7.14], [4.77, 6.5, 7.49], [3.4, 1.95, 7.93], [4.78, 9.04, 8.53], [3.4, 4.57, 8.63], [4.76, 0.02, 9.52], [3.4, 7.12, 9.81], [4.72, 2.75, 10.07], [3.42, 9.7, 10.83], [3.42, 4.89, 11.19], [3.3, 1.66, 12.05], [4.76, 7.03, 12.19], [6.73, 11.36, 12.62], [4.77, 4.32, 13.33], [3.39, 8.99, 13.51], [4.74, 1.86, 14.33], [3.42, 6.37, 14.52], [4.78, 10.85, 14.92], [3.41, 3.79, 15.58], [4.77, 8.29, 15.82], [3.4, 1.17, 16.52], [4.77, 5.7, 16.83], [3.41, 10.19, 17.24], [4.76, 3.1, 17.84], [3.4, 7.64, 18.1], [4.77, 0.57, 18.74], [3.4, 5.02, 19.12], [4.76, 9.58, 19.53], [3.4, 2.49, 20.15], [4.76, 6.95, 20.28], [3.4, 11.44, 21.07], [6.12, 9.69, 2.73], [7.48, 5.18, 2.88], [6.12, 0.71, 3.4], [7.48, 7.76, 3.97], [6.12, 3.26, 4.19], [7.48, 10.37, 4.9], [6.11, 5.81, 5.2], [7.47, 1.35, 5.65], [6.12, 8.44, 6.22], [7.48, 3.88, 6.48], [6.13, 10.96, 7.15], [7.48, 6.49, 7.48], [6.1, 1.93, 7.96], [7.48, 9.05, 8.57], [6.12, 4.54, 8.65], [7.47, 0.08, 9.52], [6.11, 7.07, 9.79], [7.47, 2.73, 10.13], [6.06, 9.55, 10.84], [6.12, 4.87, 11.2], [6.02, 1.87, 12.11], [7.48, 7.1, 12.13], [7.48, 4.31, 13.31], [6.11, 8.96, 13.54], [7.5, 1.84, 14.24], [6.12, 6.34, 14.52], [7.49, 10.83, 15.06], [6.12, 3.75, 15.57], [7.48, 8.27, 15.84], [6.12, 1.18, 16.48], [7.48, 5.69, 16.83], [6.11, 10.19, 17.26], [7.48, 3.1, 17.83], [6.12, 7.64, 18.1], [7.48, 0.57, 18.75], [6.12, 5.02, 19.12], [7.48, 9.59, 19.54], [6.12, 2.49, 20.15], [7.48, 6.96, 20.28], [6.12, 11.44, 21.07], [8.84, 9.69, 2.73], [10.2, 5.18, 2.88], [8.83, 0.72, 3.39], [10.19, 7.76, 3.97], [8.83, 3.26, 4.19], [10.2, 10.37, 4.89], [8.84, 5.81, 5.2], [10.19, 1.35, 5.65], [8.82, 8.44, 6.23], [10.19, 3.88, 6.47], [8.83, 10.97, 7.19], [10.18, 6.51, 7.48], [8.81, 1.93, 7.95], [10.17, 9.04, 8.54], [8.84, 4.53, 8.66], [10.18, 0.02, 9.39], [8.84, 7.04, 9.78], [10.14, 2.68, 10.12], [8.85, 9.49, 10.86], [8.83, 4.84, 11.2], [9.73, 0.57, 11.88], [10.2, 7.0, 12.18], [10.19, 11.12, 12.42], [10.19, 4.34, 13.33], [8.83, 9.02, 13.52], [10.14, 1.85, 14.27], [8.83, 6.36, 14.51], [10.19, 10.83, 15.03], [8.84, 3.75, 15.55], [10.2, 8.26, 15.83], [8.84, 1.18, 16.48], [10.19, 5.69, 16.83], [8.84, 10.18, 17.27], [10.2, 3.1, 17.84], [8.84, 7.64, 18.11], [10.19, 0.57, 18.75], [8.84, 5.02, 19.12], [10.2, 9.58, 19.55], [8.84, 2.49, 20.15], [10.2, 6.95, 20.28], [8.84, 11.45, 21.06], [2.03, 0.13, 9.82]]}, "notes_on_the_results": {"doubts": ["For Mg as an interstitial, or on a site beside an interstitial Ir atom, at the boundary: the host can rebuild around it into a structure that is 0.58 eV lower in r²SCAN, at the relaxations' settings. That was set aside, so its forms here are only metastable, and a route through rebuilt ones might have a lower top.", "For Mg as an interstitial, or on a site beside an interstitial Ir atom, at the boundary: its highest hop along [22-1] moves 5 atoms at once, by 10.2 Å in all, in a cell only 10.9 Å wide, so its barrier may depend on that width."]}, "run_times": ["search for forms and paths on the learned potential PET-MAD, 23 runs (107 to 201 atoms): 2 to 7,483 s each on 8 vCPUs (AMD EPYC, AMD EPYC 9755, Intel Xeon).", "search for forms and paths on the learned potential PET-MAD, 2 runs (199 to 201 atoms): 5,149 to 11,627 s each on 16 vCPUs (Intel Xeon).", "force constants on the learned potential PET-MAD, from which DFT's optimiser starts, 33 runs (199 to 201 atoms): 78 to 449 s each on 8 vCPUs (AMD EPYC, AMD EPYC 9755, Intel Xeon).", "r²SCAN relaxations of forms, paths and saddles in the DFT code, 37 runs (199 to 201 atoms): 22 to 863 s each on one H100.", "r²SCAN single point, with a search for lower electronic states, in the DFT code, 31 runs (107 to 201 atoms): 41 to 98 s each on one H100.", "PBEsol stresses of the perfect crystal, for its lattice, in the DFT code (1 atoms): 5 s on 16 vCPUs (AMD EPYC).", "PBEsol single point, with a search for lower electronic states, in the DFT code, 9 runs (199 to 201 atoms): 30 to 36 s each on one H100.", "RPBE stresses of the perfect crystal, for its lattice, in the DFT code (1 atoms): 5 s on 16 vCPUs (AMD EPYC).", "RPBE single point, with a search for lower electronic states, in the DFT code, 9 runs (199 to 201 atoms): 31 to 37 s each on one H100.", "r²SCAN single point, with a search for lower electronic states, in the DFT code, 2 runs (108 to 200 atoms): 49 to 76 s each on one H200.", "PBEsol single point, with a search for lower electronic states, in the DFT code (200 atoms): 31 s on one H200.", "RPBE single point, with a search for lower electronic states, in the DFT code (200 atoms): 30 s on one H200.", "r²SCAN relaxations of forms, paths and saddles in the DFT code, 6 runs (107 to 108 atoms): 341 to 806 s each on 8 vCPUs (AMD EPYC, AMD EPYC 9755, Intel Xeon).", "PBEsol single point, with a search for lower electronic states, in the DFT code, 5 runs (107 to 108 atoms): 218 to 272 s each on 8 vCPUs (AMD EPYC, AMD EPYC 9755).", "RPBE single point, with a search for lower electronic states, in the DFT code, 5 runs (107 to 108 atoms): 241 to 415 s each on 8 vCPUs (AMD EPYC, AMD EPYC 9755)."]}